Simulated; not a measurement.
{"series": "H as an interstitial at the grain boundaries of TaN (WC type)", "what_changes": "the boundary", "about": "These values are gathered from the members' own records, and the series may have further members that aren't given here. A pair of members is compared in the methods that have both. The methods disagree on it if two put it in opposite orders, each by more than any stated margin, and it's otherwise too close to tell if one is within that margin. Signs are counted likewise. A percentage is null where the mean size is within the margin. Agreement between methods doesn't show that they're right.", "quantities": [{"quantity": "segregation energy, in eV: the guest's lowest form at the boundary less its lowest in the bulk, so negative where it's bound", "methods_and_checks": ["r²SCAN relaxations, from a learned potential's search, with the other methods as single points on those structures, scaled to their own lattices. They're at 0 K, with one guest in a small periodic cell. A guest is kept to its named sort of site, in the bulk too, though it may prefer another. In our tests on 6 cases in conducting compounds, twice the area moved the lowest segregation energy by 0.03 eV on average (3% of the mean size, and at most 0.05 eV), and the change in the work of separation by 0.02 eV on average (2% of the mean size, and at most 0.03 eV). Harder searches on other potentials found a form over 0.05 eV lower, in the bulk or at the boundary, in 1 of 20 random cases, and on the faces in 1 of 20. The wider cells were of NiAl, RuAl and TiN, the searches were in those, ZrN and TaN, and neither had a silicide or an antisite. An added guest in a conducting compound has many forms. Too few measurements could be compared to pass or fail our segregation energies in conducting compounds. Against the only one, a loosely measured free energy in NiAl, r²SCAN bound the guest too strongly, by 438% of the measured size."], "members": [{"member": "(10-12) twin boundary", "r²SCAN": -1.31, "PBEsol": -1.33, "RPBE": -1.22}, {"member": "(11-21) twin boundary", "r²SCAN": -0.16, "PBEsol": -0.14, "RPBE": -0.18}, {"member": "(11-22) twin boundary", "r²SCAN": -1.52, "PBEsol": -1.48, "RPBE": -1.44}], "agreement": {"margin": 0.05, "all methods": {"on_each_member's_sign": {"agree": 3, "disagree": 0}, "on_each_pair's_order": {"agree": 3, "disagree": 0}}, "PBEsol against r²SCAN": {"on_each_member's_sign": {"agree": 3, "disagree": 0}, "on_each_pair's_order": {"agree": 3, "disagree": 0}, "mean_difference": 0.0133, "mean_absolute_difference_as_percent_of_the_mean_size": 2.7, "mean_absolute_difference_in_changes_between_members_as_percent_of_their_mean_size": 4.4}, "RPBE against r²SCAN": {"on_each_member's_sign": {"agree": 3, "disagree": 0}, "on_each_pair's_order": {"agree": 3, "disagree": 0}, "mean_difference": 0.05, "mean_absolute_difference_as_percent_of_the_mean_size": 6.4, "mean_absolute_difference_in_changes_between_members_as_percent_of_their_mean_size": 8.1}}}, {"quantity": "change in the ideal work of separation, in eV for each guest, when the boundary is parted into two free faces, with the guest in its lowest form on or just under either face", "methods_and_checks": ["r²SCAN relaxations, from a learned potential's search, with the other methods as single points on those structures, scaled to their own lattices. They're at 0 K, with one guest in a small periodic cell. A guest is kept to its named sort of site, in the bulk too, though it may prefer another. In our tests on 6 cases in conducting compounds, twice the area moved the lowest segregation energy by 0.03 eV on average (3% of the mean size, and at most 0.05 eV), and the change in the work of separation by 0.02 eV on average (2% of the mean size, and at most 0.03 eV). Harder searches on other potentials found a form over 0.05 eV lower, in the bulk or at the boundary, in 1 of 20 random cases, and on the faces in 1 of 20. The wider cells were of NiAl, RuAl and TiN, the searches were in those, ZrN and TaN, and neither had a silicide or an antisite. An added guest in a conducting compound has many forms. Too few measurements could be compared to pass or fail our changes to cohesion in conducting compounds. r²SCAN had the right sign for 0 of 2 guests that mechanical tests find to strengthen NiAl's boundaries, or for 2 of 2 with the guest left where the cut finds it. No other compound was checked."], "members": [{"member": "(10-12) twin boundary", "note": "In r²SCAN, PBEsol and RPBE, on the faces, the cell without the guest is magnetic, and the guest can change its moments.", "r²SCAN": -1.02, "PBEsol": -0.98, "RPBE": -1.1}, {"member": "(11-21) twin boundary", "note": "In r²SCAN, on the faces, the cell without the guest is magnetic, which may be an artefact. ", "r²SCAN": -1.74, "PBEsol": -1.75, "RPBE": -1.67}, {"member": "(11-22) twin boundary", "note": "In r²SCAN, on the faces, the cell without the guest is magnetic, which may be an artefact.", "r²SCAN": -0.64, "PBEsol": -0.58, "RPBE": -0.63}], "agreement": {"margin": 0.05, "all methods": {"on_each_member's_sign": {"agree": 3, "disagree": 0}, "on_each_pair's_order": {"agree": 3, "disagree": 0}}, "PBEsol against r²SCAN": {"on_each_member's_sign": {"agree": 3, "disagree": 0}, "on_each_pair's_order": {"agree": 3, "disagree": 0}, "mean_difference": 0.03, "mean_absolute_difference_as_percent_of_the_mean_size": 3.2, "mean_absolute_difference_in_changes_between_members_as_percent_of_their_mean_size": 6.4}, "RPBE against r²SCAN": {"on_each_member's_sign": {"agree": 3, "disagree": 0}, "on_each_pair's_order": {"agree": 3, "disagree": 0}, "mean_difference": 0.0, "mean_absolute_difference_as_percent_of_the_mean_size": 4.7, "mean_absolute_difference_in_changes_between_members_as_percent_of_their_mean_size": 13.6}}}]}